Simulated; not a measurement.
{"formula": "Ba2Rh3Bi5", "space_group": "Ibam", "property": "Bader charges", "method": {"name": "r²SCAN+rVV10, with Bader's analysis of the density", "program": "our DFT code", "known_error": "In our tests on over 100 crystals, our DFT code's and VASP's mean charges of an element differed by 0.01 e in the median, and by about 0.3 e at most, in perchlorates, where our DFT code's match a calculation with all the electrons."}, "notes": ["Sites are numbered by element in the order of the structure's list, and are given only where an element's atoms differ by 0.05 e or more.", "A Bader charge is not an oxidation state: in a salt it's usually smaller, and in an alloy it also counts how the atoms share the space.", "Our own script averages the atoms' charges, and gives any maximum of the density on a bond between two like atoms of a non-metal or metalloid to those atoms.", "Electrons between the atoms, as in an electride, count as an atom's unless the density has a maximum there.", "The values leave out spin–orbit coupling."], "values": {"mean_charges_e": {"Ba": 1.23, "Rh": -0.71, "Bi": -0.07}, "charges_of_unlike_sites_e": {"Rh1": -0.59, "Rh2": -0.77, "Bi1": 0.07, "Bi2": -0.11, "Bi3": -0.1}, "mean_basin_volumes_Å3": {"Ba": 26.8, "Rh": 23.3, "Bi": 28.7}}, "structure": {"cell": {"a": 11.125, "b": 13.694, "c": 7.011}, "sites": [["Ba", "8j", 0.2414, 0.3587, 0], ["Rh", "4a", 0, 0, 0.25], ["Rh", "8j", 0.1094, 0.6311, 0], ["Bi", "4b", 0.5, 0, 0.25], ["Bi", "8g", 0, 0.2448, 0.25], ["Bi", "8j", 0.154, 0.0891, 0]], "relaxed_in": "r²SCAN+rVV10", "starting_structure": "a calculated one from the Alexandria database"}, "ground_state": {"method": "r²SCAN+rVV10", "program": "our DFT code", "energy_above_hull_meV_per_atom": 57, "magnetic_order": "none"}, "run_times": {"this_property": ["Our DFT code, r²SCAN+rVV10 single point with Bader charges (20 atoms, 192 k-points): 69 s on 16 vCPUs (Intel Xeon)."]}}